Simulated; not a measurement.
{"formula": "Rb2AgSrCl5", "space_group": "Cmc2_1", "property": "effective masses", "method": {"name": "r²SCAN+rVV10 without spin–orbit coupling or phonons, as the bare bands' conductivity masses, averaged over each edge's carriers at 300 K", "program": "The DFT code and BoltzTraP2 26.3.1", "known_error": "In our tests against HSE06 with spin–orbit coupling, r²SCAN's mean masses were 8% off for the electrons of 12 semiconductors and 13% off for the holes of nine, which were mostly too light."}, "notes": ["A carrier's mass is the harmonic mean over directions.", "The distance to the next band is the least at one k-point, among the states within 0.1 eV of the edge.", "Values are capped at 50 mₑ. A heavier mass is only rough, and the interpolation's noise can make it far too light.", "The remaining notes are on the crystal's structure and ground state.", "r²SCAN+rVV10 puts Cu's and Ag's filled d levels too high, so such a compound's gap is typically 1 to 2 eV too narrow, and can close."], "structure": {"cell": {"a": 4.352, "b": 18.347, "c": 13.183}, "sites": [["Rb", "4a", 0, 0.1105, 0], ["Rb", "4a", 0, 0.1258, 0.3825], ["Ag", "4a", 0, 0.4875, 0.2216], ["Sr", "4a", 0, 0.2037, 0.6824], ["Cl", "4a", 0, 0.05, 0.6341], ["Cl", "4a", 0, 0.2891, 0.0373], ["Cl", "4a", 0, 0.3054, 0.3266], ["Cl", "4a", 0, 0.3602, 0.6882], ["Cl", "4a", 0, 0.4996, 0.9107]], "relaxed_in": "r²SCAN+rVV10", "starting_structure": "a calculated one from the Alexandria database"}, "values": {"electron_mass_mₑ": 0.47, "electron_masses_by_direction_mₑ": {"along a": 0.4, "along c": 0.47, "along b": 0.57}, "electron_density_of_states_mass_mₑ": 0.47, "effective_density_of_conduction_states_at_300_K_per_cm3": 8e+18, "conduction_bottom_at": "Γ", "distance_to_the_next_conduction_band_eV": 0.7, "hole_mass_mₑ": 2.9, "hole_masses_by_direction_mₑ": {"along a": 1.3, "along c": 3.6, "along b": "over 50"}, "hole_density_of_states_mass_mₑ": 4.0, "effective_density_of_valence_states_at_300_K_per_cm3": 2e+20, "valence_top_at": "Γ", "distance_to_the_next_valence_band_eV": 0.0}, "ground_state": {"method": "r²SCAN+rVV10", "program": "dft", "energy_above_hull_meV_per_atom": 22, "magnetic_order": "none"}, "notes_on_the_results": {"notes": ["Holes, whose edge lies at Γ: 1.33 mₑ along a, 3.61 along c and 550 along b, with a harmonic mean of 2.91. Their density-of-states mass, with all bands and valleys, is 3.95 mₑ. At the edge's own wavevector, the next band lies 0.10 eV lower. Among the states within 0.1 eV of the edge, that vertical distance falls to zero."]}, "run_times": {"this_property": ["r²SCAN+rVV10 single point with band energies, 5 runs (18 atoms, 20 k-points): from 11 s (bands at 28 k-points) to 1.7 min (bands at 320 k-points) on 16 vCPUs, summing to 4.9 min.", "r²SCAN+rVV10 single point with band energies (18 atoms, 20 k-points, bands at 9 k-points): 38 s on 4 vCPUs (Intel Xeon).", "BoltzTraP2, band interpolation and Boltzmann transport (18 atoms, 6 bands, 241 irreducible k-points): 9 s on 4 vCPUs (AMD EPYC).", "Together these used 82 vCPU-minutes."]}}